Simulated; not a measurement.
{"formula": "InTe2", "space_group": "C2/m", "property": "electronic permittivity and Born charges", "method": {"name": "HSE06 perturbation theory, with the ions held, on the structure from r²SCAN+rVV10", "program": "dft", "known_error": "In our tests of HSE06 on 19 crystals without moments, the electronic permittivity was typically 2% from the measured one, and at worst 35% too low."}, "notes": ["HSE06, or a U, can also open a gap in a crystal that is really a metal, and an insulator's response then doesn't apply to it.", "The structure's stability wasn't tested in HSE06.", "The remaining notes are on the crystal's structure and ground state.", "The ground state's two gaps alone don't show whether spin–orbit coupling has inverted the bands."], "caution": "Some of these results are doubtful; see the notes after them.", "values": {"electronic_permittivity": null, "refractive_index": null, "principal_refractive_indices": null, "birefringence": null, "reflectance_below_the_gap": null, "electronic_polarisability_Å3_per_formula_unit": null, "electronic_permittivity_tensor": null, "born_charges_e": null}, "structure": {"cell": {"a": 7.838, "b": 4.217, "c": 11.866, "beta": 94.67}, "sites": [["In", "4i", 0.0116, 0, 0.2472], ["Te", "4i", 0.3199, 0, 0.874], ["Te", "4i", 0.3913, 0, 0.4034]], "relaxed_in": "r²SCAN+rVV10", "starting_structure": "a calculated one from the Alexandria database"}, "ground_state": {"method": "r²SCAN+rVV10", "program": "dft", "energy_above_hull_meV_per_atom": 81, "magnetic_order": "none"}, "notes_on_the_results": {"notes": ["The DFT code puts the error of ε∞ from its k-points at 0.66, or 4.5% of its mean, which is within the 5% that we allow.", "The numbers that follow are only as calculated, and are too unsure to count as results. In HSE06 the least direct gap is under our limit of 0.3 eV, below which the response to a field may not be converged.", "Electronic permittivity ε∞, with the ions held: 14.19 along b, and from 12.23 to 17.96 in the plane of a and c, with a mean of 14.79. Well below the gap and above the vibrations, the mean gives a refractive index of 3.846, and the birefringence is 0.740. Light that passes straight through the layers has indices of 3.504 and 3.767, which differ by 0.263.", "Born charges in e, as means over directions: In +3.70 (principal values +2.66, +4.07 and +4.36), Te1 −2.28 (principal values −2.80, −2.77 and −1.26), Te2 −1.42 (principal values −1.75, −1.55 and −0.96).", "The crystal has no gap in r²SCAN+rVV10, and a separate run found one of 0.09 eV in HSE06. Band gap in HSE06, with spin–orbit coupling: 0.11 eV, against 0.09 eV without it.", "Where the gap without exact exchange is narrow or closed, as it is here, HSE06's electronic permittivity can be far off.", "The remaining notes are on the crystal's structure and ground state.", "The ground state's bands, in r²SCAN+rVV10, touch or overlap only slightly, and that functional can close a real gap."]}, "run_times": {"this_property": ["HSE06 single point (6 atoms, 50 k-points): 14 s on 16 vCPUs (Intel Xeon).", "HSE06 DFPT permittivity and Born charges with their ground state (6 atoms, 50 k-points, 1,536-point k-mesh for the field's response in a reduced basis, 9-point k-mesh for the exact exchange in that response): 28 min on 32 vCPUs (Intel Xeon).", "Together these used 15 vCPU-hours."]}}